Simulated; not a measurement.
{"formula": "LaYCu2O2S2", "space_group": "P4mm", "property": "band gap", "method": {"name": "HSE06, without phonons or spin–orbit coupling, but for the values that name the coupling", "program": "dft", "known_error": "In our tests on 80 compounds of Cu or Ag, HSE06 missed the measured gap by 0.35 eV on average, and was usually too narrow."}, "notes": ["The remaining notes are on the crystal's structure and ground state.", "r²SCAN binds monovalent Cu in oxides too weakly against divalent Cu and the metal, by about 0.1 eV for each Cu atom in our test against measurement. So it makes Cu₂O unstable against CuO and Cu, though the real one is stable."], "structure": {"cell": {"a": 3.898, "c": 8.435}, "sites": [["La", "1a", 0, 0, 0], ["Y", "1b", 0.5, 0.5, 0.285], ["Cu", "2c", 0.5, 0, 0.6387], ["O", "2c", 0.5, 0, 0.1568], ["S", "1a", 0, 0, 0.4778], ["S", "1b", 0.5, 0.5, 0.8089]], "relaxed_in": "r²SCAN", "starting_structure": "a calculated one from the Open Quantum Materials Database"}, "values": {"band_gap_eV": 2.66, "gap_type": "direct", "valence_top_at": "Γ", "conduction_bottom_at": "Γ", "least_direct_gap_eV": 2.66, "band_gap_with_spin_orbit_eV": 2.65}, "ground_state": {"method": "r²SCAN", "program": "dft", "energy_above_hull_meV_per_atom": 29, "band_gap_eV": 1.93, "magnetic_order": "none"}, "notes_on_the_results": {"notes": ["The gap with spin–orbit coupling is HSE06's, less the 0.01 eV that the coupling takes from the gap in r²SCAN on this structure."]}, "run_times": {"this_property": ["HSE06 single point (8 atoms, 64 k-points): 11 s on 16 vCPUs (AMD EPYC).", "r²SCAN+SOC single point with band energies (8 atoms, 64 k-points, with a search for the band edges over many further k-points): 19 s on 16 vCPUs (AMD EPYC).", "Together these used 8.0 vCPU-minutes.", "Of these, the runs added for a study of the band edges with spin–orbit coupling (methods run: r²SCAN+SOC) used 5.1 vCPU-minutes.", "A calculation may also rest on runs that weren't added for it."]}}